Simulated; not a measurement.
{"formula": "FeZn2", "space_group": "Cmcm", "property": "Bader charges", "method": {"name": "r²SCAN, with Bader's analysis of the density", "program": "our DFT code", "known_error": "In our tests on over 100 crystals, our DFT code's and VASP's mean charges of an element differed by 0.01 e in the median, and by about 0.3 e at most, in perchlorates, where our DFT code's match a calculation with all the electrons."}, "notes": ["A Bader charge is not an oxidation state: in a salt it's usually smaller, and in an alloy it also counts how the atoms share the space.", "Our own script averages the atoms' charges, and gives any maximum of the density on a bond between two like atoms of a non-metal or metalloid to those atoms.", "Electrons between the atoms, as in an electride, count as an atom's unless the density has a maximum there.", "The remaining notes are on the crystal's structure and ground state.", "r²SCAN puts the magnetic metals Cr, Fe and Co too low in energy beside many of their compounds, so one that has been made can seem unstable, most of all where that element is among its competing phases.", "r²SCAN can give a metal moments that are too large, or that the real one lacks, and can choose the wrong order."], "values": {"mean_charges_e": {"Fe": 0.09, "Zn": -0.05}, "mean_basin_volumes_Å3": {"Fe": 12.4, "Zn": 13.4}}, "structure": {"cell": {"a": 2.619, "b": 14.136, "c": 4.231}, "sites": [["Fe", "4c", 0, 0.0482, 0.25], ["Zn", "4c", 0, 0.3909, 0.25], ["Zn", "4c", 0, 0.7151, 0.25]], "relaxed_in": "r²SCAN", "starting_structure": "a calculated one from the Open Quantum Materials Database"}, "ground_state": {"method": "r²SCAN", "program": "our DFT code", "energy_above_hull_meV_per_atom": 8, "magnetic_order": "ferromagnetic"}, "run_times": {"this_property": ["Our DFT code, r²SCAN single point with Bader charges (6 atoms, 1,120 k-points, spin-polarised): 76 s on 4 vCPUs (AMD EPYC)."]}}